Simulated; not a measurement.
{"formula": "AgGaP2Se6", "space_group": "P-31c", "property": "point defect", "of": {"defect": "S on Se's site"}, "method": {"name": "DD-RSH-CAM supercell at one k-point, with the atoms held where r²SCAN+rVV10 left them after a search in PBEsol, and corrected for its size", "program": "VASP 6.6.1, with our DFT code for the band gap and the permittivities, and pydefect 0.10.1 for the correction"}, "notes": ["Charges from +2 to −2 were calculated, in a supercell of 60 atoms whose images lie 11.0 Å apart. There, at one mean-value k-point, away from Γ, VASP relaxed 16 defect structures with PBEsol, and then, with r²SCAN+rVV10, the best at each charge that the defect held. A relaxation stops, often at its first step in the second functional, once it is predicted to gain under 4 meV more in the first or 8 meV in the second, and that gain is counted. One that runs out of steps may have up to 50 meV left. The size correction (after Kumagai and Oba) uses a static permittivity of 6.4 to 18.6 by axis.", "An electron that might trap itself beside it wasn't sought. Only the nearest neighbours are listed, so longer bonds may be left out.", "The remaining notes are on the crystal's structure and ground state.", "A real form can lie above another if it is made at high pressure or temperature. DFT can also misrank two forms, as r²SCAN puts rutile above anatase, and hcp Co above bcc.", "r²SCAN+rVV10 puts Cu's and Ag's filled d levels too high, so such a compound's gap is typically 0.6 to 1.1 eV too narrow, and can close."], "caution": "Some of these results are doubtful; see the notes after them.", "values": {"host_band_gap_eV": 1.65, "stable_charges": [0], "transition_levels": []}, "structure": {"cell": {"a": 6.372, "c": 13.404}, "sites": [["Ag", "2c", "1/3", "2/3", 0.25], ["Ga", "2a", 0, 0, 0.25], ["P", "4f", "1/3", "2/3", 0.6665], ["Se", "12i", 0.0171, 0.32, 0.6222]], "relaxed_in": "r²SCAN+rVV10", "starting_structure": "a measured one from the Crystallography Open Database"}, "ground_state": {"method": "r²SCAN+rVV10", "program": "our DFT code", "energy_above_hull_meV_per_atom": 6, "magnetic_order": "none"}, "notes_on_the_results": {"notes": ["VASP then ran DD-RSH-CAM on two of the defect's structures and on the perfect cell, with the atoms held. Those are the states that were stable in r²SCAN or might become so, and the hybrid hasn't tested any other charge. The valence-band top is the perfect cell's highest level, moved by r²SCAN's step from its k-point to the true top, and the gap of 1.6 eV is DD-RSH-CAM's by our DFT code. DD-RSH-CAM's share of exact exchange falls from 100% at short range to 12% at long range, which is the inverse of the crystal's electronic permittivity, and is half way between at 0.4 Å.", "The defect is neutral at every Fermi level, with no level found in the gap. No positive state was found to be stable in the gap. No negative state was found to be stable in the gap.", "Counting from the valence-band top, the study from r²SCAN+rVV10's energies, in HSE06's gap of 1.4 eV, has (+1/0) at 0.12 eV. That puts (+1/0) 1.24 eV below HSE06's conduction-band bottom. That study's energy at a charge of +1 isn't plain r²SCAN's, whose self-interaction tends to spread a carrier. The trapped hole's energy is taken from its orbital, as calculated in the same structure without that carrier.", "At a charge of 0, it has 1 P at 2.03 Å and 1 Ga at 2.53 Å, where Se had 1 P at 2.20 Å and 1 Ga at 2.62 Å.", "In DD-RSH-CAM some of the charge is in a band at a charge of +1, so that state is left out.", "These further numbers aren't settled. A state at a charge of +1 isn't counted, since some of the charge is in a band. If it is counted, then by DD-RSH-CAM's own states, at +1 and 0, (+1/0) lies 0.15 eV above the valence-band top. The energy of so spread a hole depends on the cell. At its one k-point, the perfect crystal's highest filled level lies 0.10 eV below the valence-band top, and the hole gains up to 0.19 eV by exchange with itself.", "The remaining notes are on the crystal's structure and ground state.", "The crystal lies 6 meV per atom above another structure of this formula, a measured one (COD 1509346) in space group Pbca."], "on_the_method": {"known_error": "This sort of defect wasn't checked systematically, but donors' levels deeper than 0.1 eV were 0.4 eV from measured ones on average, and anion vacancies' 0.2 eV."}}, "run_times": {"this_property": ["Our DFT code, r²SCAN DFPT permittivity and Born charges with their ground state (20 atoms, 75 k-points, 147-point k-mesh for the density and further k-points of its own for the field's response): 2.0 min on 16 vCPUs (AMD EPYC).", "Our DFT code, RPA@r²SCAN dielectric matrix at one q-point with its ground state (20 atoms, 4 k-points, 1,966 empty bands, 150 eV screening cutoff): 2.5 min on 16 vCPUs (AMD EPYC).", "Our DFT code, DD-RSH-CAM single point (20 atoms, 48 k-points): 3.6 min on 16 vCPUs (AMD EPYC).", "Our DFT code, DD-RSH-CAM's screened stand-in single point with band energies (20 atoms, 48 k-points, bands at 2 k-points): 3.0 min on 32 vCPUs (AMD EPYC).", "Our DFT code, r²SCAN single point, 2 runs (20 atoms): 14 s (32 k-points) and 25 s (108 k-points) on 4 vCPUs (AMD EPYC).", "Our DFT code, r²SCAN single point with band energies, 3 runs (20 atoms, 75 k-points): from 13 s (bands at 33 k-points) to 18 s (bands at 54 k-points) on 16 vCPUs (AMD EPYC), summing to 44 s.", "Our DFT code, HSE06 single point with band energies (20 atoms, 48 k-points, bands at 2 k-points): 2.4 min on 32 vCPUs (AMD EPYC).", "Our DFT code, r²SCAN single point with band energies (20 atoms, 48 k-points, bands at 4 k-points): 22 s on 4 vCPUs (AMD EPYC).", "Our DFT code, r²SCAN DFPT Γ-point phonons, permittivity and Born charges with their ground state (20 atoms, 75 k-points, 147-point k-mesh for the density and further k-points of its own for the field's response): 2.8 min on 16 vCPUs (AMD EPYC).", "pydefect, finite-size charge corrections, 28 runs: 2 to 7 s each on 4 vCPUs (Intel Xeon), summing to 91 s.", "Its runs, timed or not, include those on the perfect crystal, and the semilocal search for the defect's structures."]}}